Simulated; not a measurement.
{"formula": "Ti2AlN", "space_group": "P6_3/mmc", "property": "relaxed structure and ground state", "method": {"name": "r²SCAN", "program": "dft", "in_general": "The crystal is relaxed with density functional theory in a plane-wave PAW code, using r²SCAN, a meta-GGA functional, with spin. DFT starts from a learned potential's guess (PET-MAD or PET-OMat) where that lies near the starting structure, and from the starting structure too where the guess goes far. A few collinear magnetic orders are tried wherever a moment survives, and the relaxation keeps the starting symmetry unless such an order lowers it. All this is at 0 K, for perfectly ordered crystals, without zero-point energy, spin–orbit coupling, a Hubbard U or long-range dispersion forces."}, "values": {"volume_Å3_per_atom": 13.06, "density_g_per_cm3": 4.34, "formation_energy_eV_per_atom": -1.288, "cohesive_energy_eV_per_atom": 5.73, "band_gap_eV": 0.0, "magnetic_order": "none"}, "structure": {"cell": {"a": 2.976, "c": 13.622}, "sites": [["Ti", "4f", "1/3", "2/3", 0.5856], ["Al", "2c", "1/3", "2/3", 0.25], ["N", "2a", 0, 0, 0]], "relaxed_in": "r²SCAN", "starting_structure": "a calculated one from the Materials Project", "before_relaxation": {"space_group": "P6_3/mmc", "cell": {"a": 2.98, "c": 13.624}, "sites": [["Ti", "4f", "1/3", "2/3", 0.5858], ["Al", "2c", "1/3", "2/3", 0.25], ["N", "2a", 0, 0, 0]]}}, "notes_on_the_results": {"notes": ["Relaxed Ti₂AlN: space group P6_3/mmc, 8 atoms in the primitive cell, 13.06 Å³ per atom, 4.34 g/cm³", "Neighbours: Ti has 3 N at 2.08 Å, 3 Al at 2.82 Å and 9 Ti (3 at 2.90 and 6 at 2.98 Å). Al has 6 Ti at 2.82 Å and 6 Al at 2.98 Å [anticuboctahedron]. N has 6 Ti at 2.08 Å [NTi₆ octahedron].", "Formation energy: −1.288 eV per atom, from ω-Ti (space group P6/mmm, lower in r²SCAN than its usual form), fcc Al (space group Fm-3m) and N₂ molecules.", "Magnetism: no moments. No lower state came from starting with parallel spins.", "Band gap (r²SCAN): none, so it is a metal. The density of states at the Fermi level, averaged over about 0.1 eV, is 0.46 per eV per atom."]}, "run_times": {"this_calculation": ["r²SCAN single point, 5 runs (8 atoms): from 8 s (432 k-points, light settings) to 17 s (1,156 k-points) on 4 vCPUs (Intel Xeon), summing to 63 s.", "r²SCAN relaxation (8 atoms, 441 k-points, 6 steps): 20 s on 4 vCPUs (Intel Xeon).", "r²SCAN relaxation (8 atoms, 1,156 k-points, 4 steps): 8 s on 16 vCPUs (Intel Xeon).", "r²SCAN single point with band energies (8 atoms, 507 k-points, bands at 174 k-points): 14 s on 4 vCPUs (Intel Xeon).", "Together these used 8.6 vCPU-minutes."]}}